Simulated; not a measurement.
{"formula": "Ag7PbP3S12", "space_group": "P2_1/c", "property": "each d shell's own U and V, and the gap and moments with them", "method": {"name": "linear response for U and V in r²SCAN, starting from the crystal as relaxed in r²SCAN", "program": "dft", "settings": {"element": "Ag"}, "run_in": "r²SCAN+U+V", "as_run": ["Linear response in the DFT code, in r²SCAN, gives this crystal no U. Ag has a full d shell, with every orbital at least 97% filled, and a full shell barely responds to a shift of its levels, so that a U from it would mean nothing."], "in_general": "U, the repulsion within a d shell, and V, that with the ligands' p shells, come from their occupations' response to shifted levels, self-consistently in r²SCAN, on the ground state's structure and magnetic order. A U belongs to its functional and orbitals, here the 2+ ions'. Gaps missed measured ones by 0.4 eV on average in chlorides, bromides and chalcogenides, and 1 in oxides. MnF₂'s is over 3 eV too narrow. The DFT code calculates the states, their responses and each U and V. Our own scripts take means, gaps and orbitals' shares from its outputs, and the middle of any V that it gives only as a range."}, "values": {"mean_U_by_linear_response_in_r²SCAN_in_eV": null, "mean_V_to_the_ligands_by_linear_response_in_r²SCAN_in_eV": null, "band_gap_by_r²SCAN+U+V_in_eV": null, "band_gap_by_r²SCAN+U_with_its_own_U_and_no_V_in_eV": null, "largest_moment_of_an_atom_by_r²SCAN+U+V_in_μB": null}, "structure": {"cell": {"a": 10.866, "b": 9.927, "c": 21.347, "beta": 118.97}, "sites": [["Ag", "4e", 0.0213, 0.1072, 0.4258], ["Ag", "4e", 0.0361, 0.6094, 0.5681], ["Ag", "4e", 0.3239, 0.1137, 0.2434], ["Ag", "4e", 0.3332, 0.7075, 0.0838], ["Ag", "4e", 0.356, 0.6378, 0.916], ["Ag", "4e", 0.3821, 0.5143, 0.5302], ["Ag", "4e", 0.3841, 0.1026, 0.7549], ["Pb", "4e", 0.0722, 0.5371, 0.2865], ["P", "4e", 0.0282, 0.7447, 0.4172], ["P", "4e", 0.3135, 0.7476, 0.7311], ["P", "4e", 0.3342, 0.2489, 0.4052], ["S", "4e", 0.0852, 0.2468, 0.6923], ["S", "4e", 0.1083, 0.2467, 0.0433], ["S", "4e", 0.1207, 0.2358, 0.3521], ["S", "4e", 0.1408, 0.5637, 0.4355], ["S", "4e", 0.1756, 0.6041, 0.9597], ["S", "4e", 0.1995, 0.7117, 0.7831], ["S", "4e", 0.241, 0.5824, 0.1673], ["S", "4e", 0.2848, 0.5898, 0.6609], ["S", "4e", 0.3802, 0.0683, 0.871], ["S", "4e", 0.4095, 0.2449, 0.0131], ["S", "4e", 0.4271, 0.0943, 0.3783], ["S", "4e", 0.48, 0.2404, 0.1949]], "relaxed_in": "r²SCAN", "starting_structure": "a measured one from the Crystallography Open Database"}, "notes_on_the_results": {"notes": ["Linear response in the DFT code, in r²SCAN, gives this crystal no U. Ag has a full d shell, with every orbital at least 97% filled, and a full shell barely responds to a shift of its levels, so that a U from it would mean nothing."]}, "run_times": {"this_calculation": ["r²SCAN+U+V ground state (92 atoms, 4 k-points): 78 s on 60 vCPUs (AMD EPYC)."]}}